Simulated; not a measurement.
{"property": "energy of a planar fault", "host": "Re", "host_structure": "hcp", "fault": "inclusion of four cubically stacked layers on (0 0 0 1)", "series": ["The inclusion of four cubically stacked layers on (0 0 0 1) in hcp crystals", "Planar faults in hcp Re"], "definition": "The energy is the excess over the perfect crystal, for each unit of the fault's area. The energy is the whole inclusion's, with both its faces.", "method": "r²SCAN, with plane waves and PAW, in a periodic cell of 14 atoms with no vacuum, and one fault in its 31 Å. The stacking defines the structure, so none was searched for. The atoms and the cell relaxed along the normal, keeping the threefold symmetry. The plane waves faded out smoothly about a cutoff of 420 eV, with Gaussian smearing of 0.2 eV, and energies are taken to zero width. It was relaxed on 22×22×2 (generalised) k-points, and its energy is on 40×40×4 (generalised). The DFT code's search for lower electronic states ran on each final structure, and included magnetic ones. PBEsol, RPBE and LDA repeated it as single points on r²SCAN's structures, at 330, 330 and 330 eV. The structures were scaled by 0.997 for PBEsol, 1.009 for RPBE and 0.992 for LDA, which brings the pure host to that functional's own volume. There is no spin–orbit coupling, and no vibration or temperature. Neighbours are listed out to 3.34 Å, or to 1.22 times the nearest one's distance if that is more.", "known_errors": "Against measured intrinsic faults in eight fcc metals, three of them from compilations, the median error was 7% (11 mJ/m²) in r²SCAN, 9% in PBEsol and 21% in RPBE. Other stackings weren't checked, nor any hcp metal but Co. Cells half as long again moved 14 faults' energies by 1.2 mJ/m² (0.5%) on average, and at most by 9 (2.5%). A metal's expansion is an estimate, corrected by the finer mesh's stress and a guessed stiffness, and can differ by 0.05 Å from its relaxed structure's.", "fault_energy_mJ_per_m2": {"r2SCAN": 475, "PBEsol": 521, "RPBE": 468, "LDA": 553}, "agreement": "The methods agree on the sign. They span 85, or 17% of their mean size.", "at_the_fault_r2SCAN": {"energy_for_each_cell_of_the_plane_meV": 195.3, "area_of_that_cell_ang2": 6.59, "on_the_coarser_mesh_mJ_per_m2": 480, "expansion_along_the_normal_ang": 0.04, "before_relaxing_mJ_per_m2": 485, "layers_by_cubic_or_hexagonal_stacking": "hhhhhcccchhhhh", "nearest_inequivalent_atoms": [{"element": "Re", "height_ang": -3.36, "stacking": "cubic", "neighbours_ang": "3 Re at 2.738, 3 Re at 2.750, 6 Re at 2.759", "bader_charge_e": -0.02}, {"element": "Re", "height_ang": -1.13, "stacking": "cubic", "neighbours_ang": "3 Re at 2.738, 6 Re at 2.759, 3 Re at 2.766", "bader_charge_e": 0.0}]}, "perfect_crystal_r2SCAN": {"space_group": "P6_3/mmc (194)", "unstrained_cell_to_which_the_indices_refer": {"a_ang": 2.759, "b_ang": 2.759, "c_ang": 4.461, "alpha": 90.0, "beta": 90.0, "gamma": 120.0}, "bulk_modulus_at_fixed_shape_and_sites_GPa": 387, "atoms": [{"element": "Re", "neighbours_ang": "6 Re at 2.741, 6 Re at 2.759", "bader_charge_e": 0.0}]}, "structure_r2SCAN": {"space_group": "R-3m (166)", "cell_ang": [[2.759, 0.0, 0.0], [1.379, 2.389, 0.0], [-1.379, 0.796, 31.263]], "atoms_ang": ["Re 0.000 0.000 -0.017", "Re 1.379 0.796 2.211", "Re 1.379 2.389 4.443", "Re 1.379 0.796 6.673", "Re 1.379 2.389 8.898", "Re 1.379 0.796 11.140", "Re 2.759 1.593 13.367", "Re 1.379 2.389 15.629", "Re 1.379 0.796 17.856", "Re 0.000 1.593 20.098", "Re 1.379 0.796 22.323", "Re 0.000 1.593 24.553", "Re 1.379 0.796 26.786", "Re 0.000 1.593 29.013"]}, "run_times": ["r²SCAN relaxation of the perfect crystal, in the DFT code (2 atoms): 23 s on 8 vCPUs (AMD EPYC).", "r²SCAN relaxation of a fault, with single points of it and of the perfect crystal, in the DFT code (14 atoms): 496 s on 16 vCPUs (Intel Xeon).", "PBEsol search for the perfect crystal's volume, in the DFT code (2 atoms): 11 s on 8 vCPUs (AMD EPYC).", "PBEsol single points on r²SCAN's structures, in the DFT code (14 atoms): 197 s on 16 vCPUs (AMD EPYC 9755).", "RPBE search for the perfect crystal's volume, in the DFT code (2 atoms): 14 s on 8 vCPUs (AMD EPYC).", "RPBE single points on r²SCAN's structures, in the DFT code (14 atoms): 209 s on 16 vCPUs (Intel Xeon Platinum 8488C).", "LDA search for the perfect crystal's volume, in the DFT code (2 atoms): 24 s on 8 vCPUs (Intel Xeon).", "LDA single points on r²SCAN's structures, in the DFT code (14 atoms): 227 s on 16 vCPUs (Intel Xeon Platinum 8488C)."]}